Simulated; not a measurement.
{"material": "amorphous Fe₈₁B₁₁Co₈", "nominal_atomic_percent": {"B": 11.0, "Co": 8.0, "Fe": 81.0}, "how_its_cells_were_made": "The learned potential PET-OMat-S 1.0 cooled 4 melts of about 100 atoms (starting temperature 2700 to 2800 K) at 73 to 230 K/ps, with its pressure corrected to DFT's, to 45% of their starting temperature, and then to 300 K in a few ps. VASP, in r²SCAN at one k-point, with collinear spin from a ferromagnetic start, then relaxed each glass's atoms and volume at 0 K. So fast a quench leaves more disorder than a real glass has, and the composition may really crystallise or unmix.", "cell": "Number 4 of 4. One cell's values scatter about the glass's.", "atoms_in_the_cell": {"B": 10, "Co": 8, "Fe": 79}, "structure": {"method": "A learned potential's quench, relaxed in r²SCAN by VASP.", "cubic_cell_side_angstrom": 10.286, "positions_angstrom": {"B": [[2.07, 9.29, 7.25], [3.97, 0.74, 3.61], [4.68, 3.65, 4.92], [1.47, 2.17, 2.29], [7.42, 7.03, 1.28], [6.8, 9.56, 5.47], [2.18, 2.11, 8.37], [1.9, 4.79, 3.32], [7.71, 8.94, 3.9], [3.8, 6.52, 5.27]], "Co": [[1.44, 3.16, 6.74], [6.33, 8.74, 1.96], [7.41, 8.54, 10.09], [5.0, 3.29, 1.6], [5.74, 6.0, 1.85], [2.81, 4.15, 8.87], [7.0, 4.23, 0.81], [1.28, 8.5, 2.98]], "Fe": [[3.94, 8.67, 8.09], [0.77, 0.09, 1.48], [4.07, 5.82, 7.39], [1.39, 2.18, 0.12], [10.1, 1.65, 8.11], [2.47, 7.39, 6.55], [5.48, 0.79, 1.86], [5.87, 7.17, 8.19], [3.24, 9.51, 5.15], [5.99, 1.74, 8.06], [9.45, 7.4, 4.13], [3.78, 0.65, 7.72], [6.92, 7.03, 3.57], [9.48, 5.64, 8.47], [4.47, 7.46, 3.51], [1.39, 5.47, 7.41], [7.44, 5.45, 7.3], [5.45, 0.79, 5.86], [9.43, 3.85, 6.57], [2.81, 4.62, 5.37], [7.22, 5.97, 9.71], [5.68, 4.18, 8.62], [7.95, 0.2, 1.38], [5.61, 10.12, 9.84], [6.37, 4.34, 3.51], [3.28, 2.88, 3.26], [9.79, 1.65, 2.77], [7.96, 1.29, 6.61], [9.68, 9.81, 3.58], [6.57, 2.08, 0.06], [9.81, 6.76, 6.39], [1.66, 0.09, 9.09], [5.06, 7.66, 0.29], [0.41, 3.69, 8.9], [8.06, 5.35, 5.01], [6.49, 9.52, 7.55], [1.7, 0.88, 6.56], [9.28, 4.54, 0.38], [3.38, 1.89, 5.32], [0.84, 7.73, 8.46], [3.12, 1.2, 1.52], [0.56, 6.23, 2.21], [3.03, 6.9, 9.27], [0.14, 3.85, 2.32], [4.1, 3.12, 7.12], [0.89, 8.92, 5.4], [8.44, 7.89, 8.14], [9.72, 9.49, 9.92], [8.99, 8.28, 1.96], [8.05, 3.27, 8.59], [5.53, 9.61, 3.9], [8.65, 3.14, 4.32], [9.99, 1.17, 5.38], [7.97, 0.54, 8.99], [5.07, 8.11, 5.9], [3.44, 9.29, 2.47], [8.76, 9.3, 5.76], [10.13, 9.72, 7.48], [1.27, 8.15, 0.58], [7.64, 0.82, 4.08], [1.08, 2.91, 4.41], [6.64, 3.3, 6.07], [1.77, 0.63, 3.76], [9.2, 2.04, 0.27], [4.03, 2.19, 9.75], [5.56, 5.49, 5.57], [4.02, 5.16, 3.36], [1.25, 5.65, 10.13], [7.58, 2.55, 2.24], [2.4, 4.06, 1.35], [2.98, 6.7, 1.65], [0.15, 5.11, 4.58], [9.39, 6.99, 0.11], [5.61, 2.1, 3.87], [4.34, 5.1, 0.14], [7.35, 7.48, 5.94], [3.36, 9.38, 0.09], [8.5, 5.46, 2.53], [1.96, 6.73, 4.28]]}}, "density": {"method": "The volume that VASP's r²SCAN gave after the learned potential's quench.", "known_error": "Against 31 measured amorphous metals it was 3% high on average, and its root-mean-square error in a change was 9%.", "g_per_cm3": 7.62}}